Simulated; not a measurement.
{"formula": "Ba7SrPt3", "space_group": "Cm", "property": "plasma frequency and Fermi velocity", "method": {"name": "r²SCAN+rVV10", "program": "The DFT code and BoltzTraP2 26.3.1", "known_error": "In our tests on 28 metals, its plasma frequencies missed the measured ones by 13% in the median and were mostly too high, most of all in the magnets Fe and FeSn, at 1.7 and 2.6 times the measured."}, "notes": ["BoltzTraP2 interpolated the bands from 2211 irreducible k-points. The sums over the Fermi surface are at 300 K, without spin–orbit coupling. The plasma frequency is Drude's, unscreened. All electrons are taken to have one mean free path λ, which isn't calculated. Correlations that make electrons heavier are left out."], "values": {"plasma_frequency_eV": 1.77, "rms_fermi_velocity_1e5_m_per_s": 3.12, "resistivity_times_mean_free_path_1e-16_ohm_m2": 54.0, "lowest_plasma_frequency_eV": 1.59, "highest_plasma_frequency_eV": 1.91, "resistivity_times_mean_free_path_along_best_axis_1e-16_ohm_m2": 48.2, "resistivity_times_mean_free_path_along_worst_axis_1e-16_ohm_m2": 64.3}, "structure": {"cell": {"a": 14.873, "b": 9.038, "c": 10.727, "beta": 133.48}, "sites": [["Ba", "2a", 0, 0, 0], ["Ba", "2a", 0.0675, 0, 0.673], ["Ba", "2a", 0.4992, 0, 0.9914], ["Ba", "4b", 0.2526, 0.2419, 0.507], ["Ba", "4b", 0.3122, 0.2404, 0.1603], ["Sr", "2a", 0.5564, 0, 0.6633], ["Pt", "2a", 0.2824, 0, 0.3343], ["Pt", "4b", 0.0325, 0.2507, 0.8316]], "relaxed_in": "r²SCAN+rVV10", "starting_structure": "a calculated one from the Alexandria database"}, "ground_state": {"method": "r²SCAN+rVV10", "program": "dft", "energy_above_hull_meV_per_atom": 11, "magnetic_order": "none"}, "notes_on_the_results": {"notes": ["The plasma frequency is 1.91 eV along b, 1.80 at 4° from c and 1.59 at 4° from the normal to the bc plane, with a root mean square of 1.77. On their own k-mesh, these sums have 0.58 states per eV and atom at the Fermi level.", "The resistivity times λ is 48.2 × 10⁻¹⁶ Ω m² along b, 52.0 at 3° from c and 64.3 at 3° from the normal to the bc plane, with a harmonic mean of 54.0."]}, "run_times": {"this_property": ["r²SCAN+rVV10 single point with band energies, 10 runs (11 atoms, 96 k-points): from 26 s (bands at 48 k-points) to 2.8 min (bands at 1,106 k-points) on 16 vCPUs (AMD EPYC), summing to 15 min.", "BoltzTraP2, band interpolation and Boltzmann transport, 5 runs (11 atoms, 7 bands): from 3 s (48 irreducible k-points) to 33 s (2,211 irreducible k-points) on 4 vCPUs (AMD EPYC), summing to 49 s.", "Together these used 4.0 vCPU-hours."]}}